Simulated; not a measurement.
{"formula": "Nd2CuO4", "space_group": "I4/mmm", "property": "relaxed structure and ground state", "method": {"name": "SCAN", "program": "VASP 6.6.1", "in_general": "The crystal is relaxed with density functional theory in VASP, a plane-wave PAW code, using SCAN, a meta-GGA functional, with spin. DFT starts from a learned potential's guess (PET-MAD or PET-OMat) where that lies near the starting structure, and from the starting structure too where the guess goes far. A few collinear magnetic orders are tried wherever a moment survives, and the relaxation keeps the starting symmetry unless such an order lowers it. All this is at 0 K, for perfectly ordered crystals, without zero-point energy, spin–orbit coupling, a Hubbard U or long-range dispersion forces. VASP gives the energies, forces and stresses, and our own optimiser moves the atoms and the cell, with the stress corrected for the finite cutoff.", "caveats": ["Holding 4f in the core can leave false steps in formation energy against La and Lu, which keep it in the valence. We haven't measured them in SCAN. A frozen 4f shell overstates the lanthanides' contraction. In our r²SCAN tests against measured cells, insulators' volumes were typically 2% too large with Pr or Nd and 1 to 2% too small with Dy to Tm, against 0.5% too large with Y, La or Lu.", "Our PAW files hold the 4f electrons of Nd in the core, as those of a trivalent ion, so its 4f moments and levels are left out unless a method treats that shell by name."]}, "notes": ["Nd is calculated as trivalent, with its 4f electrons held in the core, so their moment and levels are left out.", "Holding 4f in the core can leave false steps in formation energy against La and Lu, which keep it in the valence. We haven't measured them in SCAN. A frozen 4f shell overstates the lanthanides' contraction. In our r²SCAN tests against measured cells, insulators' volumes were typically 2% too large with Pr or Nd and 1 to 2% too small with Dy to Tm, against 0.5% too large with Y, La or Lu."], "values": {"volume_Å3_per_atom": 13.54, "density_g_per_cm3": 7.29, "formation_energy_eV_per_atom": -2.87, "band_gap_eV": 0.55, "least_direct_gap_eV": 1.06, "magnetic_order_without_4f_moments": "antiferromagnetic", "net_spin_moment_without_4f_moments_μB_per_formula_unit": 0.0, "largest_atomic_spin_moment_without_4f_moments_μB": 0.53}, "structure": {"cell": {"a": 3.936, "c": 12.234}, "sites": [["Nd", "4e", 0, 0, 0.3509], ["Cu", "2a", 0, 0, 0], ["O", "4c", 0, 0.5, 0], ["O", "4d", 0, 0.5, 0.25]], "relaxed_in": "SCAN", "starting_structure": "a measured one from the Crystallography Open Database", "before_relaxation": {"space_group": "I4/mmm", "cell": {"a": 3.949, "c": 12.187}, "sites": [["Nd", "4e", 0, 0, 0.3511], ["Cu", "2a", 0, 0, 0], ["O", "4c", 0, 0.5, 0], ["O", "4d", 0, 0.5, 0.25]]}}, "measured": ["Measured at 293 K: a = 3.949 Å and c = 12.187 Å (Makarova et al., Acta Crystallographica B, 1996; COD 2101454). The relaxed volume is 0.3% smaller. In the measured cell, the relaxed fractional coordinates put every atom within 0.01 Å of its measured place."], "notes_on_the_results": {"notes": ["Relaxed Nd₂CuO₄: space group I4/mmm, 7 atoms in the primitive cell, 13.54 Å³ per atom, 7.29 g/cm³", "Neighbours: Nd has 8 O (4 at 2.32 and 4 at 2.68 Å) [NdO₈ cube]. Cu has 4 O at 1.97 Å [CuO₄ square]. O1 has 2 Cu at 1.97 Å (180° apart) and 4 Nd at 2.68 Å. O2 has 4 Nd at 2.32 Å. The shortest Nd–Cu distance is 3.33 Å, Nd–Nd 3.65 Å and Cu–Cu 3.94 Å.", "Formation energy: −2.870 eV per atom, from double hcp Nd (space group P6_3/mmc), fcc Cu (space group Fm-3m) and O₂ molecules.", "Magnetism: antiferromagnetic, with no net moment. Spins are opposed in all of the Cu–Cu pairs at 3.94 Å and in none at 5.57 Å. The spins form alternating (110) layers, 2.8 Å apart. The pairs that O bridges at over 140° are Cu–O–Cu at 3.94 Å (180°), all opposed. The moments within atomic spheres, whose radii are about 0.4 of each atom's shortest bond and so grow with it, are Cu ±0.53 μB. Nd's 4f moment is left out, since its 4f electrons are held in the core.", "This is the lowest state found from five collinear starts. On the structure relaxed from parallel spins, rougher runs with fewer k-points give the states these energies in meV per Cu, by the share of Cu–Cu pairs that are opposed: this order (all at 3.93 Å and half at 6.73 Å), −127; parallel (0.3 μB on Cu), −31; no moments, 0; none at 3.93 Å and all at 6.73 Å (0.3 μB on Cu), +18.1. With the full k-points, and relaxed only where that promised a gain, this state lies 85 meV per Cu below parallel spins. In the list, the states at −31, 0 and +18.1 are metals.", "Band gap (SCAN): 0.55 eV, indirect. The least direct gap is 1.06 eV. That is in the zone of the magnetic cell, which is twice as large as the crystal's primitive cell and folds its bands."]}, "run_times": {"this_calculation": ["VASP, SCAN single point, 9 runs: from 66 s (7 atoms, 200 k-points, light settings) to 9.7 min (14 atoms, 128 k-points, spin-polarised, light settings) on 4 vCPUs, summing to 26 min.", "VASP, SCAN single point, 7 runs (spin-polarised): from 3.4 min (7 atoms, 512 k-points) to 19 min (14 atoms, 120 k-points) on 16 vCPUs, summing to 63 min.", "The learned potential PET-OMat, finite-difference Hessian to precondition DFT's relaxation, 2 runs: 9 s (7 atoms) and 14 s (14 atoms) on 4 vCPUs (Intel Xeon).", "VASP, SCAN relaxation, 3 runs (3 steps): from 2.5 min (7 atoms, 243 k-points) to 38 min (14 atoms, 120 k-points, spin-polarised) on 16 vCPUs, summing to 57 min.", "VASP, SCAN single point with band energies (14 atoms, 120 k-points, bands at 232 k-points, spin-polarised): 27 min on 16 vCPUs (Intel Xeon).", "Together these used 41 vCPU-hours."]}}